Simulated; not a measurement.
{"formula": "Ga2AlCrS6", "space_group": "C2/c", "property": "relaxed structure and formation energy", "method": {"name": "r²SCAN", "program": "dft", "known_error": "On compounds other than oxides and halides in our tests, it missed measured formation enthalpies by 0.06 eV per atom and volumes by 1.6% on average. Its competing phases and elements may have used one too. Put on one zero, their energies agreed within 0.13 meV per atom in nine of ten, but about one magnetic run in fifty ended in another state."}, "notes": ["A learned potential took the relaxation's first steps, and DFT finished it. No distortion of lower symmetry was looked for, except any that an order of spins or orbitals brings, so the crystal may be unstable against one.", "The hull is built from a list of measured and predicted phases of these elements, in the same method. Most of those were relaxed by a learned potential and then loosely by DFT, which in a few left the potential's cell as it was.", "In our tests the cohesive energies of 22 transition metals missed by 0.4 eV per atom on average, and a compound carries its elements' errors in proportion.", "A label such as S1 counts that element's sites, in the structure's order.", "Our list of phases has no other structure of this formula, so none was compared.", "Its gap is called direct or indirect in the zone of the magnetic cell, which is twice as large as the crystal's primitive cell and folds its bands.", "r²SCAN can choose the wrong magnetic order, or give one to a crystal that really has none."], "caution": "Some of these results are doubtful; see the notes after them.", "structure": {"cell": {"a": 11.611, "b": 10.672, "c": 6.2, "beta": 100.48}, "sites": [["Ga", "8f", 0.1836, 0.0939, 0.3001], ["Al", "4e", 0, 0.7604, 0.25], ["Cr", "4e", 0, 0.4113, 0.25], ["S", "8f", 0.1099, 0.413, 0.6221], ["S", "8f", 0.1199, 0.2649, 0.1018], ["S", "8f", 0.1282, 0.0893, 0.63]], "relaxed_in": "r²SCAN", "before_relaxation": {"source": "a calculated one from the Alexandria database", "space_group": "C2/c", "cell": {"a": 11.675, "b": 10.731, "c": 6.23, "beta": 100.54}, "sites": [["Ga", "8f", 0.1829, 0.0943, 0.2994], ["Al", "4e", 0, 0.7593, 0.25], ["Cr", "4e", 0, 0.4115, 0.25], ["S", "8f", 0.1087, 0.4138, 0.6213], ["S", "8f", 0.1199, 0.2669, 0.1014], ["S", "8f", 0.1287, 0.0906, 0.6315]]}}, "values": {"formation_energy_eV_per_atom": -0.952, "energy_above_hull_meV_per_atom": 40, "cohesive_energy_eV_per_atom": 4.0, "band_gap_eV": 1.56, "gap_is_direct": false, "least_direct_gap_eV": 1.61, "density_g_per_cm3": 3.61, "volume_Å3_per_atom": 18.89, "magnetic_order": "antiferromagnetic", "kind_of_order_is_decided_in_this_method": true, "net_moment_μB_per_formula_unit": 0.0, "dimensions_of_bonding": 3, "is_polar": false, "nearest_neighbours_Å": {"Ga–S": 2.25, "Al–S": 2.38, "Cr–S": 2.39}, "neighbours": {"Ga": "4 S (2 at 2.25, 1 at 2.26 and 1 at 2.36 Å) [GaS₄ tetrahedron, angles 105 to 114°]", "Al": "6 S (2 at 2.38, 2 at 2.40 and 2 at 2.46 Å) [AlS₆ octahedron, angles 82 to 96°]", "Cr": "6 S (2 at 2.39, 2 at 2.42 and 2 at 2.48 Å) [CrS₆ octahedron, angles 82 to 98°]", "S1": "1 Ga at 2.36 Å, 2 Cr at 2.42 and 2.48 Å and 1 Al at 2.46 Å", "S2": "1 Ga at 2.25 Å, 1 Al at 2.38 Å and 1 Cr at 2.39 Å", "S3": "2 Ga at 2.25 and 2.26 Å and 1 Al at 2.40 Å"}, "shortest_distances_of_other_pairs_Å": {"Al–Cr": 3.6, "Cr–Cr": 3.63, "Ga–Ga": 3.69, "Ga–Cr": 3.98, "Ga–Al": 3.99}, "lowest_mixture_of_other_formulas": [{"formula": "GaAlS3", "space_group": "Pnma", "share_of_atoms": 0.5, "formation_energy_eV_per_atom": -1.036, "structure_is_by_analogy": true}, {"formula": "GaCrS3", "space_group": "Pnma", "share_of_atoms": 0.5, "formation_energy_eV_per_atom": -0.949, "structure_is_by_analogy": true}], "energy_above_that_mixture_meV_per_atom": 40}, "notes_on_the_results": {"notes": ["Through its 4 S, Ga shares corners with 2 Ga (Ga–S–Ga 110°), 4 Al and 3 Cr. Through its 6 S, Al shares edges with 3 Cr, and corners with 8 Ga. Through its 6 S, Cr shares edges with 3 Al and 2 Cr, and corners with 6 Ga.", "The formation energy is relative to α-Ga, fcc Al, antiferromagnetic bcc Cr and orthorhombic S₈.", "Without a U, the gap in r²SCAN of a compound with moments on an open d shell can be several times too narrow."]}, "run_times": {"relaxation_and_ground_state": ["The learned potential PET-OMat, first guess at the structure, which DFT may not use (20 atoms): 8 s on 4 vCPUs (Intel Xeon).", "r²SCAN single point, 7 runs (20 atoms): from 13 s (30 k-points, light settings) to 25 s (30 k-points, spin-polarised, light settings) on 4 vCPUs (AMD EPYC), summing to 2.1 min.", "r²SCAN single point, 9 runs (spin-polarised): from 12 s (40 atoms, 16 k-points, light settings) to 26 s (40 atoms, 54 k-points) on 16 vCPUs (AMD EPYC), summing to 2.4 min.", "r²SCAN relaxation (20 atoms, 30 k-points, spin-polarised, 6 steps): 19 s on 16 vCPUs (AMD EPYC).", "r²SCAN single point with band energies, 3 runs (40 atoms, 54 k-points, spin-polarised): from 29 s (bands at 10 k-points) to 70 s (bands at 63 k-points) on 16 vCPUs (AMD EPYC), summing to 2.4 min.", "Together these used 91 vCPU-minutes."]}}